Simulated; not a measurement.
{"subject": "A step of wet etching: the Nb–N bond of NbO(OH)₂–NHNbO(OH)₂, attacked in water by F⁻, with 3 further water molecules", "context": "The cluster is a free molecule that stands for one site of the oxidised surface of a nitride of Nb, with no lattice to hold it. A metal starts with at most four neighbours here, fewer than it has in many solids, and so may react far more easily than its film. Its levels include its uptake of water, which is taken to be fast, so they aren't like for like with a nonmetal's. It can take up only the case's own few waters, which it shares with any second metal, so it may still have too few. The etchant is met in ammonium fluoride and buffered HF. Clusters and etchants are crossed systematically, so this needn't be a workable etch, and one step's rate isn't a film's etch rate.", "cluster_smiles": "[O]=[Nb]([OH])([OH])[NH:2][Nb:1](=[O])([OH])[OH]", "etchant_smiles": "[F-:3]", "numbered_atoms": "1 is the centre, 2 leaves it, and 3 or an atom like it attacks. Protons on N, O, S and halogens are free to move, so the names are of the starting forms.", "total_charge": -1, "method": {"search": "A learned potential (OrbMol-v2), with a correction for the solvent that we fitted to DFT, searched at random for the complexes, intermediates and saddles, with protons passing directly or by way of the other molecules. It kept only paths on which the named etchant breaks the named bond, though a water may bind the centre too, and which leave the cluster's other bonds whole. So an attack by another of the molecules, on another bond or on a capping group may be faster. It also left out structures with a further bridge to a metal, which can be much lower. Most of that search ran on a quicker network that we taught to copy the potential, which then refined the lowest. A second search tried more of the waters on each metal, and other ways of sharing them and their protons, at the minima and saddles of the likelier paths, and a third did so again at those that then seemed to decide the barrier. DFT converged those that seemed clearly lower, and ωB97M-V chose among them. B3LYP-D4 binds each of a metal's ligands about 10 kJ/mol more weakly than ωB97M-V. That, and its liking for H₃O⁺, were then allowed for in choosing those forms, the paths and the side wells. All structures are closed shells, so no path by way of radicals, or of the solid's own electrons and holes, was searched.", "structures_and_vibrations": "B3LYP-D4 in PySCF, in a C-PCM continuum of water with SMD's radii (but at least 2 Å for metals), then converged the lowest candidates, followed each saddle downhill to both its ends by relaxations in short steps, and gave the vibrations, by differences of its forces. Its basis is def2-SVP on H to F, and def2-TZVP on heavier atoms without the main groups' f functions, with diffuse functions on N, chalcogens and halogens. Every structure, vibration and energy here is from DFT or beyond. ", "energies": "Final energies are single points by PySCF, in the def2-TZVPD basis with density fitting, in SMD's continuum of water at 25 °C, with SMD18's radii for Br and I and at least 2 Å for each metal. Elements past Kr have def2's scalar-relativistic core potentials, and there is no other relativity, no spin–orbit coupling and no counterpoise correction. The second continuum is C-PCM, with 1.2 times the van der Waals radii (1.32 Å for H, and at least 2.4 Å for metals) and no surface tensions. The values in a vacuum are on the same structures. There most ions with two or more negative charges don't bind their last electrons, which only the basis holds in. CCSD(T) is a composite estimate of its basis limit in a vacuum, with ωB97M-V's solvation energy added: Hartree–Fock in quadruple zeta, MP2's correlation extrapolated from triple and quadruple zeta (both by PySCF), and Psi4's DLPNO-CCSD(T) less its local MP2 in triple zeta, with its normal cut-offs, but for a tight one on pairs and looser ones on triples. The bases are jun-cc-pV(n+d)Z for H, B to F and Al to Cl, cc-pwCVnZ for the d block, and aug-cc-pwCVnZ less its highest diffuse shell for the heavier p block, with core potentials from Cu on. The d block's outer cores and the heavier p block's d shells are correlated, and other cores are frozen. On 14 small reactions of ours, the local approximation was 0.014 eV (0.6% of their mean size) from canonical CCSD(T) on average, and at most 0.04 eV (3%), and bound every complex a little too weakly.", "charges_and_bond_orders": "Charges, Wiberg's bond orders (both in intrinsic atomic orbitals) and frontier levels are ωB97M-V's in SMD. Atoms are numbered by their lines in that point's own structure, and angles are in degrees.", "free_energies": "A free energy adds to each method's energy the zero-point and thermal terms of a rigid rotor and harmonic oscillator, with Grimme's free-rotor entropy for soft modes, at 1 mol/L. Each state is the lowest arrangement that was found for it, with no symmetry number or entropy of conformers, so values are for one bond. Changes of conformer and of hydrogen bonds, the moves of protons away from an intermediate's centre or within the reactants' and products' complexes, and a metal's uptake of water are all taken to be fast.", "barriers_and_rates": "The barrier is the largest rise in free energy along the path, from the separate reactants, their complex, or any intermediate that is reached before that rise's top. B3LYP-D4, with estimated thermal terms, judges which minima off the path are so reached. But where such a minimum seemed deep enough to raise the barrier, and its way in lay within about 30 kJ/mol of that top, ωB97M-V at 25 °C settles it for all methods. Every method's barrier is along the path that is lowest by ωB97M-V, which needn't be its own lowest. Rates are Eyring's, with no tunnelling or recrossing. The continuum is that of pure water at 25 °C at every temperature, which is a rough stand-in for a hot or concentrated bath, and its own entropy is counted in the energy. Bringing molecules together costs a gas's entropy here, so a barrier from the separate reactants probably grows too fast with temperature, by roughly 15 kJ/mol in 100 K, and these rates give no reliable activation energy."}, "known_errors": "These calculations missed their check against measurements, in every method. On 31 measured rates of molecules in water, ωB97M-V's barriers are 13 kJ/mol (17%) off on average, which is over a hundredfold in rate. It orders 49 of 53 clearly different pairs of molecules' rates rightly, but its differences are about as far off as the measured ones are large. Against 19 etch rates of Si, Ge and their compounds, each taken as one site's barrier, it's 27 kJ/mol (30%) off, and orders only 16 of 21 clear pairs rightly, so it doesn't predict selectivities. Its 22 activation energies are 30 kJ/mol (51%) too low on average. No molecule tested an oxidation, fluoride's attack on Si, or any bond of Si or Ge but Si–O, and nothing tested HfO₂, ZrO₂, a low-k film or any III–V compound but AlN. For metals, ωB97M-V's barriers are 15 kJ/mol (29%) too low on average for eight exchanges on dissolved Al and Ga. Against nine etch rates of metals' oxides they are 44 (54%) too low, and order only 8 of 14 clear pairs rightly. In our own tests, three new searches in place of the one, with an earlier and less thorough way of following them up, moved 102 barriers by 4 kJ/mol (6%) on average, 13 of them by over 10, and by at most 26. Converging and vibrating the structures again in a triple-zeta basis on every atom moved 21 smaller cases' barriers by 1.2 kJ/mol (1.4%) on average, and by at most 4. The forces leave out the grid's response. Adding it, on a finer grid, moved 34 structures' free energies by 0.3 kJ/mol on average (0.4% of a typical barrier), and by at most 3.", "separate_reactants": {"about": "The zero of every level is the cluster alone at 1 mol/L, and the etchant together with its waters at 1 mol/L, each in the continuum. Its metal has taken up no more water there, so the other levels include any that it then binds.", "cluster": {"centre": "Nb6", "centre's_charge": 1.85, "centre's_neighbours": [{"atoms": "Nb6–N5", "group": "NH(Nb), which leaves", "length_ang": 2.009, "bond_order": 0.88, "charge": -1.02, "hydrogen_bonds_accepted": 0}, {"atoms": "Nb6–O7", "group": "OH", "length_ang": 1.924, "bond_order": 0.88, "charge": -0.82, "hydrogen_bonds_accepted": 0, "angle_from_the_leaving_atom": 110}, {"atoms": "Nb6–O8", "group": "O", "length_ang": 1.729, "bond_order": 1.83, "charge": -0.71, "hydrogen_bonds_accepted": 0, "angle_from_the_leaving_atom": 107}, {"atoms": "Nb6–O9", "group": "OH", "length_ang": 1.924, "bond_order": 0.88, "charge": -0.82, "hydrogen_bonds_accepted": 0, "angle_from_the_leaving_atom": 109}], "highest_filled_eV": -10.074, "lowest_empty_eV": 0.548}, "etchant_with_its_waters": {"molecules": "F⁻ + 3 H₂O", "highest_filled_eV": -11.043, "imaginary_modes_counted_as_real_per_cm": ["44i"]}}, "mechanism": "binding first: the metal takes a new group, beside its waters or in place of one, and the bond breaks afterwards", "lowest_path_found": [{"point": "the reactants' complex", "molecules": "Nb₂H₁₁NO₉ + F⁻", "free_energy_at_25_C_kJ_per_mol": {"ωB97M-V": -73.2, "PBE0-D3(BJ)": -58.3, "r²SCAN-D4": -81.5, "LC-ωPBE-D3(BJ)": -76.1, "ωB97M-V in C-PCM": -101.3}, "energy_without_thermal_terms_by_ωB97M-V_kJ_per_mol": -172.7, "centre": "Nb6", "centre's_charge": 1.82, "centre's_neighbours": [{"atoms": "Nb6–N5", "group": "NH₂(Nb), which leaves", "length_ang": 2.21, "bond_order": 0.48, "charge": -0.96, "hydrogen_bonds_accepted": 0}, {"atoms": "Nb6–O7", "group": "OH", "length_ang": 1.967, "bond_order": 0.8, "charge": -0.85, "hydrogen_bonds_accepted": 0, "angle_from_the_leaving_atom": 148}, {"atoms": "Nb6–O8", "group": "OH", "length_ang": 2.068, "bond_order": 0.54, "charge": -0.86, "hydrogen_bonds_accepted": 1, "angle_from_the_leaving_atom": 75}, {"atoms": "Nb6–O9", "group": "O", "length_ang": 1.743, "bond_order": 1.76, "charge": -0.74, "hydrogen_bonds_accepted": 0, "angle_from_the_leaving_atom": 105}, {"atoms": "Nb6–O12", "group": "OH", "length_ang": 1.921, "bond_order": 0.93, "charge": -0.83, "hydrogen_bonds_accepted": 0, "angle_from_the_leaving_atom": 85}]}, {"point": "saddle 1", "what": "Between the two ends of its descents, Nb6–F10 forms.", "unstable_mode_per_cm": "103i", "that_mode_mostly_changes": ["Nb6–F10"], "free_energy_at_25_C_kJ_per_mol": {"ωB97M-V": -57.7, "PBE0-D3(BJ)": -34.4, "r²SCAN-D4": -61.0, "LC-ωPBE-D3(BJ)": -55.3, "ωB97M-V in C-PCM": -92.9}, "energy_without_thermal_terms_by_ωB97M-V_kJ_per_mol": -160.5, "centre": "Nb6", "centre's_charge": 1.81, "centre's_neighbours": [{"atoms": "Nb6–N5", "group": "NH₂(Nb), which leaves", "length_ang": 2.246, "bond_order": 0.44, "charge": -0.97, "hydrogen_bonds_accepted": 0}, {"atoms": "Nb6–O7", "group": "O", "length_ang": 1.739, "bond_order": 1.79, "charge": -0.72, "hydrogen_bonds_accepted": 0, "angle_from_the_leaving_atom": 106}, {"atoms": "Nb6–O8", "group": "OH", "length_ang": 1.966, "bond_order": 0.81, "charge": -0.85, "hydrogen_bonds_accepted": 0, "angle_from_the_leaving_atom": 82}, {"atoms": "Nb6–O9", "group": "OH", "length_ang": 1.961, "bond_order": 0.82, "charge": -0.85, "hydrogen_bonds_accepted": 0, "angle_from_the_leaving_atom": 151}, {"atoms": "Nb6–F10", "group": "F", "length_ang": 2.81, "bond_order": 0.08, "charge": -0.7, "hydrogen_bonds_accepted": 2, "angle_from_the_leaving_atom": 86}, {"atoms": "Nb6–O12", "group": "OH", "length_ang": 2.043, "bond_order": 0.59, "charge": -0.89, "hydrogen_bonds_accepted": 1, "angle_from_the_leaving_atom": 76}]}, {"point": "intermediate 1", "what": "an intermediate with the bond whole, and a new group other than water on the metal", "molecules": "Nb₂H₉NO₈F⁻ + H₂O", "free_energy_at_25_C_kJ_per_mol": {"ωB97M-V": -96.6, "PBE0-D3(BJ)": -77.3, "r²SCAN-D4": -100.4, "LC-ωPBE-D3(BJ)": -94.7, "ωB97M-V in C-PCM": -124.5}, "energy_without_thermal_terms_by_ωB97M-V_kJ_per_mol": -191.0, "centre": "Nb6", "centre's_charge": 1.81, "centre's_neighbours": [{"atoms": "Nb6–N5", "group": "NH₂(Nb), which leaves", "length_ang": 2.283, "bond_order": 0.4, "charge": -0.96, "hydrogen_bonds_accepted": 0}, {"atoms": "Nb6–O7", "group": "O", "length_ang": 1.745, "bond_order": 1.77, "charge": -0.73, "hydrogen_bonds_accepted": 0, "angle_from_the_leaving_atom": 97}, {"atoms": "Nb6–O8", "group": "OH", "length_ang": 1.967, "bond_order": 0.82, "charge": -0.84, "hydrogen_bonds_accepted": 0, "angle_from_the_leaving_atom": 164}, {"atoms": "Nb6–O9", "group": "OH", "length_ang": 1.939, "bond_order": 0.85, "charge": -0.85, "hydrogen_bonds_accepted": 0, "angle_from_the_leaving_atom": 82}, {"atoms": "Nb6–F10", "group": "F", "length_ang": 2.0, "bond_order": 0.53, "charge": -0.59, "hydrogen_bonds_accepted": 1, "angle_from_the_leaving_atom": 79}, {"atoms": "Nb6–O12", "group": "OH₂", "length_ang": 2.461, "bond_order": 0.17, "charge": -0.76, "hydrogen_bonds_accepted": 0, "angle_from_the_leaving_atom": 87}]}, {"point": "saddle 2", "what": "Between the two ends of its descents, Nb6–N5 breaks.", "unstable_mode_per_cm": "42i", "that_mode_mostly_changes": ["N5–Nb6"], "free_energy_at_25_C_kJ_per_mol": {"ωB97M-V": -72.1, "PBE0-D3(BJ)": -48.7, "r²SCAN-D4": -73.9, "LC-ωPBE-D3(BJ)": -66.6, "ωB97M-V in C-PCM": -108.4}, "energy_without_thermal_terms_by_ωB97M-V_kJ_per_mol": -155.5, "centre": "Nb6", "centre's_charge": 1.85, "centre's_neighbours": [{"atoms": "Nb6–N5", "group": "NH₂(Nb), which leaves", "length_ang": 3.505, "bond_order": 0, "charge": -0.91, "hydrogen_bonds_accepted": 0}, {"atoms": "Nb6–O7", "group": "O", "length_ang": 1.747, "bond_order": 1.73, "charge": -0.76, "hydrogen_bonds_accepted": 0, "angle_from_the_leaving_atom": 174}, {"atoms": "Nb6–O8", "group": "OH", "length_ang": 1.976, "bond_order": 0.76, "charge": -0.88, "hydrogen_bonds_accepted": 0, "angle_from_the_leaving_atom": 74}, {"atoms": "Nb6–O9", "group": "OH", "length_ang": 1.931, "bond_order": 0.88, "charge": -0.86, "hydrogen_bonds_accepted": 0, "angle_from_the_leaving_atom": 83}, {"atoms": "Nb6–F10", "group": "F", "length_ang": 2.001, "bond_order": 0.53, "charge": -0.63, "hydrogen_bonds_accepted": 0, "angle_from_the_leaving_atom": 71}, {"atoms": "Nb6–O12", "group": "OH", "length_ang": 2.049, "bond_order": 0.58, "charge": -0.87, "hydrogen_bonds_accepted": 1, "angle_from_the_leaving_atom": 72}]}, {"point": "the products' complex", "molecules": "NbH₈NO₅ + NbH₃O₄F⁻", "free_energy_at_25_C_kJ_per_mol": {"ωB97M-V": -145.5, "PBE0-D3(BJ)": -123.2, "r²SCAN-D4": -149.9, "LC-ωPBE-D3(BJ)": -144.8, "ωB97M-V in C-PCM": -180.9}, "energy_without_thermal_terms_by_ωB97M-V_kJ_per_mol": -236.4, "centre": "Nb6", "centre's_charge": 1.89, "centre's_neighbours": [{"atoms": "Nb6–N5", "group": "NH₃(Nb), which leaves", "length_ang": 6.193, "bond_order": 0, "charge": -0.79, "hydrogen_bonds_accepted": 0}, {"atoms": "Nb6–O7", "group": "O", "length_ang": 1.749, "bond_order": 1.7, "charge": -0.78, "hydrogen_bonds_accepted": 0}, {"atoms": "Nb6–O8", "group": "OH", "length_ang": 1.922, "bond_order": 0.92, "charge": -0.84, "hydrogen_bonds_accepted": 0}, {"atoms": "Nb6–O9", "group": "OH", "length_ang": 1.989, "bond_order": 0.71, "charge": -0.91, "hydrogen_bonds_accepted": 0}, {"atoms": "Nb6–F10", "group": "F", "length_ang": 1.988, "bond_order": 0.56, "charge": -0.62, "hydrogen_bonds_accepted": 0}, {"atoms": "Nb6–O12", "group": "OH", "length_ang": 2.045, "bond_order": 0.57, "charge": -0.85, "hydrogen_bonds_accepted": 2}]}], "barrier": {"at_25_C_kJ_per_mol": {"ωB97M-V": 24.5, "PBE0-D3(BJ)": 28.6, "r²SCAN-D4": 26.5, "LC-ωPBE-D3(BJ)": 28.1, "ωB97M-V in C-PCM": 16.1}, "range_over_the_methods_kJ_per_mol": 12.5, "that_range_as_percent_of_ωB97M-V's_barrier": 51, "by_ωB97M-V_it_runs": "from intermediate 1 to saddle 2", "its_parts_by_ωB97M-V_kJ_per_mol": {"energy_in_a_vacuum": 66.7, "the_continuum": -31.2, "zero_point_energy": -9.1, "thermal_enthalpy": 1.9, "minus_T_times_entropy": -3.8}, "the_same_rise_by_the_structures'_B3LYP-D4_kJ_per_mol": 24.3}, "rates": [{"celsius": 25, "barrier_by_ωB97M-V_kJ_per_mol": 24.5, "log10_of_the_rate_per_second_with_1_mol_per_L_of_etchant": {"ωB97M-V": 8.5, "PBE0-D3(BJ)": 7.8, "r²SCAN-D4": 8.2, "LC-ωPBE-D3(BJ)": 7.9, "ωB97M-V in C-PCM": 10.0}}, {"celsius": 80, "barrier_by_ωB97M-V_kJ_per_mol": 24.0, "log10_of_the_rate_per_second_with_1_mol_per_L_of_etchant": {"ωB97M-V": 9.3, "PBE0-D3(BJ)": 8.7, "r²SCAN-D4": 9.0, "LC-ωPBE-D3(BJ)": 8.8, "ωB97M-V in C-PCM": 10.6}}], "net_reaction": {"about": "That bond's reaction with the neutral reagent, between separate molecules in the continuum with no explicit water, each at 1 mol/L but for water, which is pure. The form of [NH2][Nb](=[O])([OH])[OH] that is used has NH₃(Nb) and O(Nb) in place of the named form's NH₂(Nb) and OH(Nb), since none was found that is clearly lower by ωB97M-V. Against eight measured equilibria, ωB97M-V's net reactions are 28 kJ/mol (109%) too favourable for the four in which HF replaces a borate's OH, and 6 (47%) off on average for the rest. Against the NBS tables (Wagman et al., J. Phys. Chem. Ref. Data 11, Suppl. 2, 1982), ωB97M-V in SMD hydrates a lone HF 14 kJ/mol (43%) too weakly, and a water 4 kJ/mol (16%) too strongly, which by itself makes the side with HF too high.", "smiles": "F + [O]=[Nb]([OH])([OH])[NH][Nb](=[O])([OH])[OH] >> [NH2][Nb](=[O])([OH])[OH] + [O]=[Nb]([OH])([OH])[F]", "free_energy_at_25_C_kJ_per_mol": {"ωB97M-V": -97.3, "PBE0-D3(BJ)": -93.4, "r²SCAN-D4": -103.1, "LC-ωPBE-D3(BJ)": -103.8, "CCSD(T)": -103.2, "ωB97M-V in C-PCM": -81.8}, "energy_without_thermal_terms_by_ωB97M-V_kJ_per_mol": -96.0}, "other_saddles_or_held_points": {"about": "These are the structures' own B3LYP-D4 energies, with no thermal terms, above the reactants' complex. None is on the paths above.", "list": [{"between": ["the reactants' complex", "an intermediate with the bond whole, and a new group other than water on the metal"], "is_a_saddle": true, "energy_kJ_per_mol": 56.7, "changing_bonds_ang": ["Nb–F 2.69"]}]}, "starts_in_the_search": 10767, "series": ["MO(OH)₂–NHMO(OH)₂, in which what changes is the element M", "NbO(OH)₂–NHNbO(OH)₂ with each etchant"], "structures_ang": {"the separate cluster": ["O 1.255 1.457 -1.244", "Nb 1.661 0.657 0.233", "O 3.178 -0.503 0.009", "O 2.022 1.914 1.643", "N 0.037 -0.434 0.694", "Nb -1.752 -0.740 -0.168", "O -1.504 -1.482 -1.926", "O -2.615 -1.841 0.848", "O -2.686 0.937 -0.311", "H 3.634 -0.669 -0.832", "H 1.944 2.879 1.566", "H 0.176 -0.955 1.574", "H -1.819 -2.357 -2.205", "H -3.532 1.138 0.121"], "the reactants' complex": ["O -0.087 -2.296 -0.312", "Nb -1.077 -1.093 1.246", "O -0.886 -2.132 2.627", "O -2.720 -1.885 0.509", "N 1.026 -0.348 1.182", "Nb 1.882 0.977 -0.367", "O 1.759 1.731 -2.179", "O 1.719 -0.867 -1.289", "O 3.552 1.165 0.094", "F -1.604 2.541 0.415", "O -1.630 0.546 2.064", "O 0.963 2.391 0.551", "O -1.419 0.276 -0.747", "H -1.485 1.240 -0.485", "H 0.990 1.555 -2.743", "H 1.634 -1.171 1.247", "H 0.659 -1.780 -0.819", "H -0.874 0.215 -1.545", "H -0.686 -2.681 -0.970", "H -1.687 1.387 1.523", "H 1.144 0.141 2.075", "H -0.033 2.507 0.520", "H 1.877 -0.866 -2.244", "H -3.018 -1.554 -0.353"], "saddle 1": ["O -1.788 -0.856 -0.341", "Nb -0.430 -1.477 1.324", "O -0.633 -3.179 1.045", "O -1.980 -1.115 2.464", "N 0.983 -1.029 -0.332", "Nb 1.132 0.703 -1.754", "O 2.589 0.446 -2.668", "O -0.146 -0.394 -2.768", "O 0.564 2.486 -2.339", "F -1.345 1.526 -0.711", "O 1.025 -1.498 2.603", "O 1.847 1.434 0.014", "O -0.216 0.917 1.562", "H 0.677 1.168 1.193", "H -2.229 -0.198 2.658", "H 0.950 -1.863 -0.928", "H -0.919 -0.791 -2.333", "H -0.279 2.695 -1.892", "H -1.725 0.158 -0.537", "H 1.375 -0.671 2.970", "H 1.900 -1.063 0.125", "H 2.169 2.346 -0.051", "H -2.721 -1.063 -0.173", "H -0.800 1.317 0.869"], "intermediate 1": ["O 2.461 0.623 0.831", "Nb 1.650 -0.867 -0.205", "O 1.463 -0.078 -1.760", "O 0.705 -2.568 -0.534", "N -0.064 -0.409 1.074", "Nb -1.392 1.434 0.848", "O -1.990 1.468 2.487", "O -2.467 2.907 0.111", "O 0.315 2.342 0.993", "F -2.592 0.007 0.124", "O 3.334 -1.888 -0.043", "O -0.815 1.375 -1.543", "O -1.849 -2.027 -1.599", "H -2.145 -1.302 -1.015", "H 0.550 -3.222 0.165", "H -0.696 -1.212 1.112", "H -2.361 3.141 -0.824", "H 1.181 1.879 0.906", "H 2.711 0.514 1.761", "H 4.141 -1.399 0.177", "H 0.301 -0.301 2.026", "H 0.013 0.872 -1.737", "H -1.500 0.955 -2.086", "H -0.951 -2.244 -1.267"], "saddle 2": ["O -0.533 1.617 0.383", "Nb 0.880 0.708 -1.298", "O 1.835 0.186 0.410", "O 2.301 2.550 -0.840", "N -0.547 -0.676 -1.388", "Nb -1.191 -2.060 1.767", "O -1.650 -2.827 3.267", "O -0.415 -3.517 0.681", "O 0.511 -1.257 2.201", "F -2.822 -2.270 0.628", "O 1.955 0.024 -2.478", "O -1.896 -0.136 1.776", "O 0.011 2.211 -2.279", "H 1.916 3.427 -0.998", "H 2.646 2.565 0.068", "H -0.525 -1.512 -1.970", "H -0.195 -3.349 -0.249", "H 1.022 -0.704 1.544", "H -1.060 0.963 0.946", "H 2.742 -0.140 0.314", "H -1.464 -0.572 -0.954", "H -2.813 -0.071 1.468", "H -1.172 2.269 0.059", "H 0.462 2.570 -3.057"], "the products' complex": ["O -1.383 0.159 0.930", "Nb -0.965 1.032 -1.302", "O -2.437 2.201 -0.678", "O 0.488 2.051 -0.385", "N -2.746 -0.406 -1.720", "Nb 2.476 -1.079 1.541", "O 2.967 -1.262 3.210", "O 1.842 0.735 1.528", "O 4.043 -0.643 0.397", "F 2.794 -2.916 0.849", "O 0.045 -0.650 -1.364", "O 0.526 -1.627 1.250", "O -0.848 1.547 -2.962", "H 4.348 0.277 0.412", "H 1.017 2.682 -0.896", "H -3.565 0.074 -2.102", "H 1.377 1.226 0.797", "H -2.898 2.047 0.160", "H -0.704 -0.530 1.187", "H 0.227 -1.145 -0.537", "H -2.501 -1.154 -2.375", "H -3.049 -0.863 -0.856", "H -1.384 0.818 1.639", "H 0.329 -2.575 1.277"]}, "run_times": ["search by a learned potential (OrbMol-v2) plus a model of solvation (24 atoms): 573 s on 32 vCPUs (AMD EPYC).", "convergence of saddles, with the descents to their ends, by B3LYP-D4 in C-PCM water, in PySCF, 8 runs (24 atoms): 697 to 1,773 s each on 8 vCPUs (AMD EPYC, Intel Xeon).", "relaxation of the lowest candidates by B3LYP-D4 in C-PCM water, in PySCF, 7 runs (14 to 24 atoms): 181 to 651 s each on 8 vCPUs (AMD EPYC, Intel Xeon).", "search by a learned potential (OrbMol-v2) plus a model of solvation, 7 runs (9 to 24 atoms): 18 to 1,483 s each on 16 vCPUs (AMD EPYC, Intel Xeon).", "vibrations by B3LYP-D4 in C-PCM water, in PySCF, 7 runs (14 to 24 atoms): 229 to 1,529 s each on 16 vCPUs (AMD EPYC, Intel Xeon).", "def2-TZVPD single points in PySCF, in four functionals in SMD water, and in ωB97M-V also in C-PCM and a vacuum, 13 runs (24 atoms): 696 to 914 s each on 8 vCPUs (AMD EPYC, Intel Xeon).", "relaxation of the lowest candidates by B3LYP-D4 in C-PCM water, in PySCF, 5 runs (2 to 10 atoms): 12 to 149 s each on 4 vCPUs (AMD EPYC, Intel Xeon).", "vibrations by B3LYP-D4 in C-PCM water, in PySCF, 5 runs (2 to 10 atoms): 7 to 146 s each on 4 vCPUs (AMD EPYC, Intel Xeon).", "search by a learned potential (OrbMol-v2) plus a model of solvation, 3 runs (2 to 9 atoms): 11 to 139 s each on 4 vCPUs (AMD EPYC).", "def2-TZVPD single points in PySCF, in four functionals in SMD water, and in ωB97M-V also in C-PCM and a vacuum, 6 runs (2 to 14 atoms): 11 to 562 s each on 4 vCPUs (AMD EPYC, Intel Xeon)."]}